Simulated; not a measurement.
{"formula": "Co3Ru", "space_group": "P-6m2", "property": "shifts of the vibrations at Γ with pressure", "method": {"name": "harmonic modes at Γ, from force constants by displacements in r²SCAN, in cells with 2% less and more volume, with the shape and atoms relaxed, in the same magnetic order", "program": "Our DFT code for the force constants for the three cells and the bulk modulus for the crystal's structure, with our own scripts for the modes and their slopes", "known_error": "In our only test on a metal, Sb, the slope was nearly twice the measured one, while in 14 insulators without moments, half of 62 measured slopes, all under 10 cm⁻¹ per GPa, were met within 0.4. In a Co-rich magnet single modes, above all soft ones, can depend much on the PAW data, and differ much from VASP's."}, "notes": ["A Grüneisen parameter is −d ln ν/d ln V, and a slope is that times the frequency over the bulk modulus, both at zero pressure and 0 K.", "In our tests, two codes' Grüneisen parameters differed by up to 0.15 for lines above 170 cm⁻¹, and mostly by up to 0.4 for those from 90 to 150, and none under 90 was compared. For a line near 90 cm⁻¹ that pressure softens fast, they were −5.9 and −4.4.", "In our tests on 20 non-magnetic metals in r²SCAN, 1.5 times the k-points along each axis changed the highest line's Grüneisen parameter by 3% or less in 18, and by 10 and 14% in the other two.", "The k-points can move a metal's low modes far: in our tests a denser mesh raised one by half in one metal, and made a large imaginary one real in another.", "The remaining notes are on the crystal's structure and ground state.", "r²SCAN puts the magnetic metals Cr, Fe and Co too low in energy beside many of their compounds, so one that has been made can seem unstable, most of all where that element is among its competing phases.", "r²SCAN can give a metal moments that are too large, or that the real one lacks, and can choose the wrong order."], "caution": "Some of these results are doubtful; see the notes after them.", "values": {"highest_mode_slope_cm-1_per_GPa": 2.1, "highest_mode_gruneisen_parameter": 2.04, "least_gruneisen_parameter_of_modes_from_50_cm-1": 2.0, "modes": [{"frequency_cm-1": 97, "symmetry": "E′", "allowed_in": "Raman and infrared", "gruneisen_parameter": 3.4, "slope_cm-1_per_GPa": 1.4, "kinetic_energy_and_motion": "Co 79%, Ru 21%"}, {"frequency_cm-1": 105, "symmetry": "E″", "allowed_in": "Raman", "gruneisen_parameter": 3.1, "slope_cm-1_per_GPa": 1.3, "kinetic_energy_and_motion": "Co 100%"}, {"frequency_cm-1": 144, "symmetry": "A2″", "allowed_in": "infrared", "gruneisen_parameter": 16.9, "slope_cm-1_per_GPa": 10.1, "kinetic_energy_and_motion": "Co 97%"}, {"frequency_cm-1": 158, "symmetry": "E′", "allowed_in": "Raman and infrared", "gruneisen_parameter": 2.0, "slope_cm-1_per_GPa": 1.3, "kinetic_energy_and_motion": "Co 57%, Ru 43%"}, {"frequency_cm-1": 230, "symmetry": "A2″", "allowed_in": "infrared", "gruneisen_parameter": 2.92, "slope_cm-1_per_GPa": 2.8, "kinetic_energy_and_motion": "Ru 61%, Co 39%"}, {"frequency_cm-1": 253, "symmetry": "A1′", "allowed_in": "Raman", "gruneisen_parameter": 2.04, "slope_cm-1_per_GPa": 2.1, "kinetic_energy_and_motion": "Co 100%"}], "bulk_modulus_GPa": 242, "percent_change_of_axes_for_1_percent_of_volume": {"a": 0.33, "c": 0.34}}, "structure": {"cell": {"a": 2.574, "c": 8.062}, "sites": [["Co", "1a", 0, 0, 0], ["Co", "2h", "1/3", "2/3", 0.2428], ["Ru", "1b", 0, 0, 0.5]], "relaxed_in": "r²SCAN", "starting_structure": "an ordered model of a disordered alloy, made by putting other elements into a structure from the Materials Project or the Crystallography Open Database and relaxing it with the learned potential PET-OMat"}, "ground_state": {"method": "r²SCAN", "program": "our DFT code", "energy_above_hull_meV_per_atom": 150, "magnetic_order": "antiferromagnetic"}, "notes_on_the_results": {"notes": ["Frozen waves, with the older PAW data and other k-points and smearing, don't reproduce the mode at 144 cm⁻¹, so its frequency and any shift are doubtful.", "If it's really a metal, free electrons largely hide the infrared lines.", "A separate calculation of its harmonic spectrum, by frozen waves, found no imaginary mode at its own wavevectors.", "The structure was relaxed with older ones.", "Our DFT code estimates that the displacements' finite size may move the frequencies by up to about 1%, so lines that are closer than that may be in the other order.", "Our DFT code warns that the open d shell makes at least one vibration anharmonic, so that its harmonic frequency may be far off, even at 0 K.", "The remaining notes are on the crystal's structure and ground state.", "Another structure of this formula, one built by analogy with a form of RuIr₃, in space group I4/mmm, lies 11 meV per atom below the crystal."]}, "run_times": {"this_property": ["Our DFT code, r²SCAN relaxation in a fixed cell, 5 runs (8 atoms, 1,083 k-points, spin-polarised): from 16 s (2 steps) to 22 s (3 steps) on 16 vCPUs (AMD EPYC), summing to 89 s.", "Our DFT code, r²SCAN finite-difference Γ-point phonons with their ground state, 3 runs (8 atoms, 1,083 k-points, spin-polarised): 15 to 54 min each on 16 vCPUs (Intel Xeon), summing to 1.7 h.", "Together these used 28 vCPU-hours."]}}